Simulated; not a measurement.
{"formula": "Cs2Sn3Cl8", "space_group": "C2/m", "property": "relaxed structure and formation energy", "method": {"name": "r²SCAN+rVV10", "program": "dft"}, "notes": ["A learned potential took the relaxation's first steps, and DFT finished it. No distortion of lower symmetry was looked for, except any that an order of spins or orbitals brings, so the crystal may be unstable against one.", "The values with spin–orbit coupling rest on a further run, with no atom moved. All the others leave it out.", "The hull is built from a list of measured and predicted phases of these elements, in the same method. Most of those were relaxed by a learned potential and then loosely by DFT, which in a few left the potential's cell as it was.", "A label such as Sn1 counts that element's sites, in the structure's order.", "The formation energy is relative to bcc Cs, grey Sn and Cl₂ molecules.", "The gap of a halide in r²SCAN+rVV10 is typically 25 to 35% too narrow, by our tests."], "caution": "Some of these results are doubtful; see the notes after them.", "values": {"formation_energy_eV_per_atom": -1.529, "energy_above_hull_meV_per_atom": 85, "cohesive_energy_eV_per_atom": 3.26, "band_gap_eV": 2.89, "gap_is_direct": false, "least_direct_gap_eV": 3.02, "density_g_per_cm3": 3.37, "volume_Å3_per_atom": 34.35, "magnetic_order": "none", "formation_energy_with_spin_orbit_eV_per_atom": -1.522, "band_gap_with_spin_orbit_eV": 2.85, "least_direct_gap_with_spin_orbit_eV": 2.97, "dimensions_of_bonding": 3, "is_polar": false, "nearest_neighbours_Å": {"Sn–Cl": 2.65, "Cs–Cl": 3.38}, "neighbours": {"Cs": "6 Cl at 3.38 to 3.51 Å [distorted CsCl₆ trigonal prism]", "Sn1": "6 Cl at 2.85 Å [SnCl₆ octahedron, angles 83 to 97°]", "Sn2": "6 Cl (2 at 2.65, 2 at 2.78 and 2 at 3.21 Å)", "Cl1": "3 Sn (1 at 2.85 and 2 at 3.21 Å) and 1 Cs at 3.48 Å", "Cl2": "2 Sn at 2.65 Å (99° apart) and 1 Cs at 3.38 Å", "Cl3": "2 Sn at 2.78 and 2.85 Å (99° apart) and 2 Cs at 3.40 and 3.51 Å"}, "shortest_distances_of_other_pairs_Å": {"Sn–Sn": 3.48}, "lowest_mixture_of_other_formulas": [{"formula": "CsSn2Cl5", "space_group": "I4/mcm", "share_of_atoms": 0.615, "formation_energy_eV_per_atom": -1.546, "structure_is_from": "the Materials Project"}, {"formula": "CsSnCl3", "space_group": "P2_1/c", "share_of_atoms": 0.385, "formation_energy_eV_per_atom": -1.724, "structure_is_from": "the Materials Project"}], "energy_above_that_mixture_meV_per_atom": 85}, "structure": {"cell": {"a": 16.086, "b": 7.507, "c": 7.803, "beta": 108.59}, "sites": [["Cs", "4i", 0.2672, 0, 0.7961], ["Sn", "2a", 0, 0, 0], ["Sn", "4h", 0, 0.2318, 0.5], ["Cl", "4i", 0.1293, 0, 0.3494], ["Cl", "4i", 0.3993, 0, 0.5358], ["Cl", "8j", 0.0964, 0.2514, 0.8649]], "relaxed_in": "r²SCAN+rVV10", "before_relaxation": {"source": "a calculated one from the Alexandria database", "space_group": "C2/m", "cell": {"a": 16.587, "b": 8.65, "c": 7.527, "beta": 108.73}, "sites": [["Cs", "4i", 0.2703, 0, 0.826], ["Sn", "2a", 0, 0, 0], ["Sn", "4h", 0, 0.2579, 0.5], ["Cl", "4i", 0.1019, 0, 0.3935], ["Cl", "4i", 0.3948, 0, 0.5333], ["Cl", "8j", 0.1004, 0.2258, 0.8871]]}}, "notes_on_the_results": {"notes": ["The crystal's relaxation moved far from the starting structure.", "Through its 6 Cl, each Sn shares edges with 4 Sn. That count leaves out Cs.", "No moments survive from a start with parallel spins.", "The band gap is indirect, from a point near k = (0.02, 0.45, −0.49) to the zone-boundary point k = (1, 0, 0). The least direct gap lies at the zone-boundary point k = (1, 0, 0). Here k is in the reciprocal axes of the conventional cell."], "on_the_method": {"known_error": "On compounds with a large volume per atom in our tests, it missed measured formation enthalpies by 0.06 eV per atom and volumes by 1.7% on average. Its competing phases and elements may have used any of our builds. Put on one zero, their energies agreed within 0.13 meV per atom in nine of ten, but about one magnetic run in fifty ended in another state."}}, "run_times": {"relaxation_and_ground_state": ["The learned potential PET-MAD, first guess at the structure, which DFT may not use (13 atoms): 11 s on 4 vCPUs (AMD EPYC).", "r²SCAN+rVV10 single point, 2 runs (13 atoms): 11 s (16 k-points) and 29 s (24 k-points, spin-polarised) on 4 vCPUs (Intel Xeon).", "r²SCAN+rVV10 single point (13 atoms, 96 k-points): 12 s on 16 vCPUs (Intel Xeon).", "r²SCAN+rVV10 relaxation, 2 runs (13 atoms): 7 s (3×3×3 k-mesh, 2 steps) and 17 s (24 k-points, 12 steps) on 16 vCPUs (Intel Xeon).", "r²SCAN+rVV10 single point with band energies, 2 runs (13 atoms, 3×3×3 k-mesh): 8 s (bands at 79 k-points) and 13 s (bands at 62 k-points) on 16 vCPUs (Intel Xeon).", "r²SCAN+rVV10 single point with band energies (13 atoms, 3×3×3 k-mesh, bands at 15 k-points): 24 s on 4 vCPUs (Intel Xeon).", "r²SCAN+rVV10+SOC single point with band energies (13 atoms, 16 k-points, bands at 12 k-points): 11 s on 16 vCPUs (Intel Xeon).", "Together these used 23 vCPU-minutes."]}}